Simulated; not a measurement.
{"kind": "a ferroelectric domain wall in a random alloy", "material": "Al₀.₈₃₃Sc₀.₀₈₃Ga₀.₀₈₃N", "phase": "wurtzite (P6₃mc), whose non-polar parent has flat hexagonal layers. That phase is assumed, and needn't be the stable one, nor switch in practice", "condition": "on its own relaxed lattice", "wall": "180° wall on (10-10), the zigzag inversion boundary IDB*", "method": "Plane-wave PAW DFT at 0 K, with no applied field and no zero-point energy, in the DFT code, whose builds are named with the runs below. The main method is r²SCAN+rVV10, on whose forces the structures were relaxed. The periodic cell has 216 sites and two walls, and is 25 Å long. It holds one random arrangement (number 1), with the guests spread evenly over the planes, and its lattice is the single domain's, relaxed in the host's shape. The wall's energy is the mean of four walls, from two cells in which the domains have changed places, so that the alloy's local preference for either domain cancels. One wall was then put at four places, 2.7 Å apart, which climbing elastic bands join, with the wall held flat, so that all the rows of atoms in one plane reverse together. A wall that moves row by row meets lower barriers. The learned potential PET-MAD proposed starts and steps. It relaxed 6 shaken copies of each single domain, 11 of each place of the wall and several starting paths for each band, and DFT tried the lowest. A copy of a single domain in which a row had reversed wasn't counted, though in a rich alloy one can be lower. The values in r²SCAN, PBEsol, LDA and HSE06 are single points on the main method's structures, stretched as each one's lattice of the pure host is, which tend to agree better than separate relaxations would. In a rich alloy the pure host's stretch leaves the other methods under stress. The DFT code's energies are on a shifted 2×2×1 k-mesh, at a cutoff of 540 eV (510 in HSE06). Its search for lower electronic states was on for each of those points, which were closed shells, without spin.", "numerical_checks": "One arrangement in a small cell is only a sample. Along one series of AlScN the wall's energy strayed from a smooth trend by up to about 20%. Barriers hold only for the cell that is named, since in AlN eight lone defects' effects on one changed by 100% of their mean size, on average, in a cell of twice the area.", "series": ["The 180° wall on (10-10), the zigzag inversion boundary IDB*, in AlN alloyed with Sc and Ga in the ratio 1:1, in arrangement 1, changing the share of its Al that is replaced", "The 180° wall on (10-10), the zigzag inversion boundary IDB*, in AlN with about 17% of its Al replaced, in arrangement 1, changing the guests"], "lab_check": "No measured barrier or binding energy was found, nor any directly measured wall energy, so those are unchecked. The main method met five of six marks on walls' structure and gap, which were set beforehand. At GaN's (10-10) wall one domain's Ga layers lie 7.5 pm along c from the other's N layers, against a measured 8 ± 1 (7% less), and the wall expands by 4.7 pm, against 0 ± 4, which is the miss (1.7% of the planes' spacing; Labat et al., doi:10.1021/acsnano.5b03857). That plane is lower than (11-20), as is seen. The gap there is unchanged within 0.4%, where luminescence suggests a fall of 0.55% (arXiv:1607.04036). That met its mark only barely, so small changes of a gap shouldn't be trusted. In GaN with 31% Sc, the steps between facing columns are 2% larger for the metals, and 15% smaller for N, than those imaged in a film that its authors modelled at that share (arXiv:2312.08645).", "wall_energy_mJ_per_m2": {"r²SCAN+rVV10": 240, "r²SCAN": 228, "PBEsol": 231, "LDA": 244, "HSE06": 228}, "mean_barrier_of_the_three_steps_in_both_directions_mJ_per_m2": {"r²SCAN+rVV10": 524, "r²SCAN": 523, "PBEsol": 478, "LDA": 502, "HSE06": 519}, "agreement": "The methods agree on the sign of the wall's energy, and span 7% of the largest value. The methods agree on the sign of the mean barrier to one step of the wall, and span 9% of the largest value.", "frame": "The wall lies in the xy plane, with the domain A above it and B below, and a step moves it upwards, so that B grows. From the non-polar parent, A's cations are shifted against its anions towards +x, and B's towards −x, and at a 90° wall both towards +z as well. A row is a line of atoms along x.", "steps": [{"band": 1, "cations_in_the_rows_that_reverse": {"Al": 10, "Sc": 1, "Ga": 1}, "barrier_upwards_and_downwards_eV": {"r²SCAN+rVV10": [2.984, 2.982], "r²SCAN": [2.986, 2.989], "PBEsol": [2.752, 2.737], "LDA": [2.855, 2.83], "HSE06": [2.956, 2.964]}}, {"band": 2, "cations_in_the_rows_that_reverse": {"Al": 10, "Sc": 1, "Ga": 1}, "barrier_upwards_and_downwards_eV": {"r²SCAN+rVV10": [3.09, 3.201], "r²SCAN": [3.099, 3.203], "PBEsol": [2.829, 2.936], "LDA": [2.923, 3.04], "HSE06": [3.065, 3.171]}}, {"band": 3, "cations_in_the_rows_that_reverse": {"Al": 10, "Sc": 1, "Ga": 1}, "barrier_upwards_and_downwards_eV": {"r²SCAN+rVV10": [3.168, 3.138], "r²SCAN": [3.174, 3.146], "PBEsol": [2.894, 2.863], "LDA": [2.993, 2.964], "HSE06": [3.136, 3.102]}}], "in_r²SCAN+rVV10": {"lattice_Å": {"a": 3.145, "c": 5.015}, "shift_between_the_domains_as_a_share_of_the_pure_host's": 0.998, "wall's_area_in_the_cell_Å2": 94.7, "pure_host's_wall_energy_mJ_per_m2": 257, "bonds_and_charges": {"about": "An ion's neighbours are the counter-ions within 1.27 times the mean of its three shortest bonds.", "in_a_single_domain": {"Al": {"ions_by_number_of_neighbours": {"4": 90}, "shortest_mean_longest_bond_Å": [1.853, 1.895, 1.958], "least_and_most_Bader_charge": [2.49, 2.5]}, "N": {"least_and_most_Bader_charge": [-2.5, -1.92]}, "Sc": {"ions_by_number_of_neighbours": {"4": 9}, "shortest_mean_longest_bond_Å": [2.026, 2.055, 2.09], "least_and_most_Bader_charge": [1.88, 1.89]}, "Ga": {"ions_by_number_of_neighbours": {"4": 9}, "shortest_mean_longest_bond_Å": [1.918, 1.95, 2.008], "least_and_most_Bader_charge": [1.64, 1.66]}}, "within_2.9_Å_of_the_walls": {"Al": {"ions_by_number_of_neighbours": {"4": 40}, "shortest_mean_longest_bond_Å": [1.846, 1.889, 1.995], "least_and_most_Bader_charge": [2.5, 2.5]}, "N": {"least_and_most_Bader_charge": [-2.51, -2.08]}, "Sc": {"ions_by_number_of_neighbours": {"4": 4}, "shortest_mean_longest_bond_Å": [2.027, 2.057, 2.145], "least_and_most_Bader_charge": [1.89, 1.9]}, "Ga": {"ions_by_number_of_neighbours": {"4": 4}, "shortest_mean_longest_bond_Å": [1.921, 1.949, 2.09], "least_and_most_Bader_charge": [1.65, 1.67]}}}}, "gap_on_the_k-mesh,_which_misses_Γ,_in_a_single_domain_and_with_the_walls_eV": {"r²SCAN+rVV10": [4.86, 4.8], "HSE06": [5.77, 5.69]}, "structure_in_r²SCAN+rVV10": {"about": "The atoms within 2.9 Å of the plane where the domains were joined, in Å.", "cell": [[10.031, 0.0, 0.0], [0.0, 9.436, 0.0], [0.081, 1.569, 24.581]], "atoms": ["Al -0.377 6.262 -1.813", "N 2.744 6.272 -1.819", "Al -0.392 0.001 -1.825", "N 2.597 -0.012 -1.810", "Al -0.379 3.169 -1.817", "N 2.743 3.165 -1.823", "Al 4.643 6.229 -1.778", "N 7.777 6.224 -1.841", "Sc 4.681 0.017 -1.762", "N 7.732 0.037 -1.842", "Al 4.645 3.170 -1.798", "N 7.763 3.169 -1.839", "Al 2.087 7.823 -0.995", "N 0.159 7.851 -0.969", "Al 2.078 1.607 -1.003", "N 0.154 1.582 -0.966", "Al 2.166 4.714 -0.933", "N 0.244 4.715 -0.932", "Ga 7.214 7.831 -0.948", "N 5.236 7.722 -0.847", "Al 7.212 1.617 -0.936", "N 5.305 1.715 -0.847", "Al 7.140 4.700 -0.948", "N 5.219 4.699 -0.903", "Al 0.310 7.832 0.924", "N 2.215 7.740 0.846", "Al 0.299 1.603 0.926", "N 2.205 1.690 0.839", "Al 0.361 4.710 0.961", "N 2.289 4.712 0.961", "Al 5.403 7.830 1.008", "N 7.319 7.892 0.993", "Al 5.427 1.602 1.005", "N 7.356 1.573 0.951", "Al 5.337 4.704 0.981", "N 7.257 4.671 0.934", "Sc 2.790 9.437 1.805", "N -0.183 9.430 1.833", "Al 2.866 3.134 1.786", "N -0.262 3.159 1.822", "Al 2.868 6.288 1.790", "N -0.212 6.275 1.827", "Al 7.918 9.453 1.829", "N 4.870 9.441 1.833", "Al 7.888 3.145 1.817", "N 4.771 3.138 1.873", "Ga 7.885 6.257 1.829", "N 4.773 6.277 1.870"]}, "run_times": ["r²SCAN+rVV10 relaxation of the unit cell, with starts or steps proposed by the learned potential PET-MAD, and its Berry phases (4 atoms): 26 s on 8 vCPUs (AMD EPYC).", "r²SCAN+rVV10 relaxations and elastic bands of a clean wall in the DFT code, with starts or steps proposed by the learned potential PET-MAD (36 atoms): 259 s on 8 vCPUs (AMD EPYC).", "r²SCAN+rVV10 single points, with a search for lower electronic states (36 atoms): 39 s on 8 vCPUs (AMD EPYC).", "r²SCAN+rVV10 relaxations of the alloy's two single domains, in the DFT code, with starts or steps proposed by the learned potential PET-MAD (216 atoms): 357 s on 16 vCPUs (AMD EPYC).", "r²SCAN+rVV10 relaxations of the alloy with the wall at one place, in the DFT code, with starts or steps proposed by the learned potential PET-MAD, 5 runs (216 atoms): 175 to 348 s each on 16 vCPUs (AMD EPYC, Intel Xeon).", "r²SCAN+rVV10 elastic bands of one step of the wall, in the DFT code, with starts or steps proposed by the learned potential PET-MAD, 3 runs (216 atoms): 1,142 to 1,743 s each on 16 vCPUs (AMD EPYC, Intel Xeon).", "r²SCAN+rVV10 single points, with a search for lower electronic states (216 atoms): 1,436 s on 16 vCPUs (AMD EPYC).", "r²SCAN relaxation of the unit cell, with starts or steps proposed by the learned potential PET-MAD, and its Berry phases (4 atoms): 22 s on 8 vCPUs (AMD EPYC).", "r²SCAN single points, with a search for lower electronic states (216 atoms): 1,241 s on 16 vCPUs (AMD EPYC).", "PBEsol relaxation of the unit cell, with starts or steps proposed by the learned potential PET-MAD, and its Berry phases (4 atoms): 20 s on 8 vCPUs (AMD EPYC).", "PBEsol single points, with a search for lower electronic states (216 atoms): 289 s on 16 vCPUs (AMD EPYC).", "LDA relaxation of the unit cell, with starts or steps proposed by the learned potential PET-MAD, and its Berry phases (4 atoms): 17 s on 8 vCPUs (AMD EPYC).", "LDA single points, with a search for lower electronic states (216 atoms): 292 s on 16 vCPUs (AMD EPYC).", "HSE06 relaxation of the unit cell, with starts or steps proposed by the learned potential PET-MAD (4 atoms): 19 s on 8 vCPUs (AMD EPYC).", "HSE06 single points, with a search for lower electronic states (216 atoms): 142 s on one H200."]}